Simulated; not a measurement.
{"formula": "Dy2O2(CN2)", "space_group": "P-3m1", "property": "effective masses", "method": {"name": "r²SCAN without spin–orbit coupling or phonons, as the bare bands' conductivity masses, averaged over each edge's carriers at 300 K", "program": "Our DFT code and BoltzTraP2 26.3.1", "known_error": "We have no test with 4f electrons in the core, and in our tests against HSE06 with spin–orbit coupling, r²SCAN's mean masses were 8% off for the electrons of 12 semiconductors and 13% off for the holes of nine, which were mostly too light."}, "notes": ["A carrier's mass is the harmonic mean over directions.", "The distance to the next band is the least at one k-point, among the states within 0.1 eV of the edge.", "Real 4f levels, which are left out, can lie within the gap, and then take the place of a band edge.", "The remaining notes are on the crystal's structure and ground state.", "Dy is calculated as trivalent, with its 4f electrons held in the core, so their moment and levels are left out. Its PAW file is pslibrary's, regenerated with an added f projector that was set by agreement with VASP.", "The gap in r²SCAN is usually too narrow, but the 4f levels that are left out, above all Pr's and Tb's, can really lie inside a wide gap, and make the real one narrower still."], "values": {"electron_mass_mₑ": 0.74, "electron_masses_by_direction_mₑ": {"in the ab plane": 0.61, "along c": 1.3}, "electron_density_of_states_mass_mₑ": 0.75, "effective_density_of_conduction_states_at_300_K_per_cm3": 1.6e+19, "conduction_bottom_at": "Γ", "distance_to_the_next_conduction_band_eV": 1.18, "hole_mass_mₑ": 2.9, "hole_masses_by_direction_mₑ": {"in the ab plane": 2.8, "along c": 3.3}, "hole_density_of_states_mass_mₑ": 7.7, "effective_density_of_valence_states_at_300_K_per_cm3": 5.3e+20, "valence_top_at": "Γ", "distance_to_the_next_valence_band_eV": 0.0}, "structure": {"cell": {"a": 3.705, "c": 8.156}, "sites": [["Dy", "2d", "1/3", "2/3", 0.3229], ["C", "1a", 0, 0, 0], ["O", "2d", "1/3", "2/3", 0.6026], ["N", "2c", 0, 0, 0.1504]], "relaxed_in": "r²SCAN", "starting_structure": "a calculated one from the Materials Project"}, "ground_state": {"method": "r²SCAN", "program": "our DFT code", "energy_above_hull_meV_per_atom": 0, "magnetic_order_without_4f_moments": "none"}, "run_times": {"this_property": ["Our DFT code, r²SCAN single point with band energies, 6 runs (7 atoms, 108 k-points): from 7 s (bands at 68 k-points) to 12 s (bands at 261 k-points) on 4 vCPUs (AMD EPYC), summing to 54 s.", "BoltzTraP2, band interpolation and Boltzmann transport (7 atoms, 3 bands, 569 irreducible k-points): 12 s on 4 vCPUs (AMD EPYC).", "Together these used 4.4 vCPU-minutes."]}}